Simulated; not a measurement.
{"material": "amorphous C₉₀Si₁₀ at 2.062 g/cm³", "nominal_atomic_percent": {"C": 90.0, "Si": 10.0}, "how_its_cells_were_made": "Learned potentials (NEPs) cooled 6 melts of about 100 atoms (starting temperature 4100 to 4700 K) at 38 to 650 K/ps, at the stated density. Of several coolings of each, the amorphous one of lowest energy was annealed by the learned potential PET-MAD. The amorphous ones were 4 from NEP89. VASP, in r²SCAN+rVV10 without spin, then relaxed each glass's atoms at 0 K. Springs hindered gas molecules from forming while it was hot. The density is an input. So fast a quench leaves far more dangling bonds than a real film has, and the composition may really crystallise or unmix.", "cell": "Number 2 of 4. One cell's values scatter about the glass's.", "atoms_in_the_cell": {"C": 90, "Si": 10}, "structure": {"method": "A learned potential's quench, last relaxed in r²SCAN+rVV10 by our DFT code.", "cubic_cell_side_angstrom": 10.312, "positions_angstrom": {"C": [[7.34, 1.23, 1.32], [7.27, 10.11, 4.92], [7.06, 7.83, 6.97], [2.15, 1.14, 9.75], [8.69, 5.36, 4.05], [9.02, 0.24, 6.52], [2.48, 2.31, 9.1], [10.28, 8.29, 3.17], [7.49, 5.98, 8.63], [1.27, 9.35, 9.81], [7.35, 2.0, 5.9], [3.29, 5.86, 6.98], [9.68, 6.22, 4.44], [6.46, 5.28, 0.71], [4.2, 3.99, 8.51], [0.69, 5.15, 7.84], [6.12, 7.82, 1.34], [3.35, 5.84, 5.65], [0.81, 6.61, 1.26], [6.95, 4.85, 1.93], [3.79, 2.83, 9.28], [4.08, 0.23, 5.03], [9.78, 10.07, 7.65], [8.96, 6.21, 8.47], [2.45, 9.34, 0.24], [8.85, 3.87, 7.45], [3.76, 7.83, 8.45], [1.49, 6.77, 4.59], [5.01, 8.57, 6.37], [6.78, 3.28, 6.21], [0.82, 8.05, 4.36], [9.87, 8.75, 8.13], [6.24, 8.29, 5.91], [3.3, 2.33, 4.32], [2.88, 8.5, 5.26], [3.07, 0.33, 0.13], [9.64, 4.96, 7.93], [0.29, 2.13, 7.91], [6.35, 6.71, 0.36], [9.0, 7.58, 1.15], [3.68, 4.76, 4.63], [6.75, 4.99, 8.04], [5.93, 4.26, 10.13], [6.78, 0.05, 0.86], [0.68, 5.67, 4.57], [6.6, 0.97, 5.2], [2.87, 7.04, 4.94], [5.8, 2.92, 0.28], [2.91, 0.9, 4.51], [10.15, 7.43, 1.94], [8.56, 1.03, 2.06], [1.75, 9.11, 4.75], [8.61, 3.28, 2.77], [5.11, 8.72, 0.76], [8.51, 9.81, 5.49], [9.28, 2.04, 2.69], [9.25, 4.15, 3.63], [4.4, 0.76, 0.23], [5.5, 4.54, 8.78], [4.96, 8.15, 7.79], [4.73, 2.36, 4.49], [4.71, 2.12, 10.11], [8.59, 1.62, 6.54], [0.56, 0.52, 3.57], [9.42, 7.48, 7.48], [3.14, 4.61, 7.76], [5.42, 10.09, 0.61], [6.93, 8.64, 4.64], [0.23, 0.76, 8.33], [7.45, 3.53, 1.97], [2.66, 3.57, 4.32], [1.78, 4.2, 7.84], [7.44, 4.05, 7.17], [6.67, 6.99, 9.32], [1.07, 0.37, 9.35], [0.47, 8.32, 9.19], [8.52, 8.34, 5.19], [0.18, 1.86, 3.41], [10.05, 9.76, 3.01], [4.01, 9.25, 5.57], [2.83, 7.06, 7.73], [1.73, 0.14, 4.33], [6.28, 7.84, 8.22], [9.62, 7.71, 4.43], [8.35, 7.7, 6.54], [9.4, 2.58, 7.21], [6.83, 2.54, 1.2], [8.92, 10.02, 2.3], [1.46, 2.88, 8.27], [5.21, 1.15, 4.9]], "Si": [[7.77, 8.88, 1.4], [3.6, 7.99, 10.31], [5.94, 7.54, 3.26], [6.91, 5.53, 3.65], [1.03, 6.97, 7.85], [2.58, 6.38, 1.38], [3.8, 6.38, 3.42], [9.92, 6.88, 10.11], [0.77, 3.77, 4.09], [5.49, 3.97, 4.89]]}}, "density": {"method": "It's an input.", "g_per_cm3": 2.06}, "pressure": {"method": "The static pressure at that density, in r²SCAN+rVV10 by our DFT code.", "known_error": "It was within 1.5 GPa of VASP's in 19 films. It depends on the quench, and isn't a prediction of a deposited film's stress.", "gpa": 0.5}, "thermal_conductivity": {"method": "Calculated by the harmonic theory of Allen and Feldman, in r²SCAN+rVV10 without spin, by our plane-wave PAW DFT code. That relaxed the cell's atoms again at its volume, to 0.003 eV/Å, and found its force constants by perturbation theory, at 500 eV and the k-point (¼, ¼, ¼). They were interpolated to 4×4×4 wavevectors. The long-ranged forces of the Born charges are left out in this cell, where the filled and empty levels at that k-point, which may be a defect's, lie within 0.5 eV, and the levels there are smeared by 0.05 eV. A mode's diffusivity sums its couplings to the others by the heat flux, and we gave that sum's delta function a Gaussian's standard deviation of 2.5 meV, which is four spacings of the lower half of the modes. The modes have Bose–Einstein statistics, and the structure is frozen at every temperature. Anharmonicity, the long free paths of sound waves, any electrons' heat and a film's interfaces are left out.", "known_error": "It failed its check, and can read far too low. For 17 films of silicon nitride, silicon and carbon at room temperature, it gave a median 0.7 of the measured value, and 0.4 to 1.0 for eight in ten. It told them apart no better than one constant does. Hydrogenated silicon came out at a third of the measured value, and a bulk diamond-like carbon at under a tenth. Three carbon films read 0.8 to 1.5 at room temperature, and 0.4 to 0.9 at 100 K.", "cautions": ["Some of these results are doubtful; see the notes after them."], "at_300_k_w_per_m_k": 1.47, "along_x_y_and_z_at_300_k_w_per_m_k": [1.94, 1.65, 0.834], "by_temperature_w_per_m_k": {"100 K": 0.451, "150 K": 0.761, "200 K": 1.04, "250 K": 1.28, "300 K": 1.47, "400 K": 1.76, "500 K": 1.96, "600 K": 2.09}, "notes_on_the_results": {"cautions": ["In this cell, halving or doubling the Gaussian changes the value at 100 K by 10%."]}}, "notes_on_the_results": {"remarks": ["2 of the 6 melts ended with crystallites or stacked layers, and are left out."]}, "run_times": ["r²SCAN+rVV10 relaxation, perturbation theory and Allen–Feldman sums in our DFT code (100 atoms): 396 s on 16 vCPUs (AMD EPYC)."]}